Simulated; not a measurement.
{"formula": "CuMn2GeS4", "space_group": "I-42m", "property": "Bader charges", "method": {"name": "r²SCAN, with Bader's analysis of the density", "program": "our DFT code", "known_error": "In our tests on over 100 crystals, our DFT code's and VASP's mean charges of an element differed by 0.01 e in the median, and by about 0.3 e at most, in perchlorates, where our DFT code's match a calculation with all the electrons."}, "notes": ["A Bader charge is not an oxidation state: in a salt it's usually smaller, and in an alloy it also counts how the atoms share the space.", "Our own script averages the atoms' charges, and gives any maximum of the density on a bond between two like atoms of a non-metal or metalloid to those atoms.", "Electrons between the atoms, as in an electride, count as an atom's unless the density has a maximum there.", "The remaining notes are on the crystal's structure and ground state.", "r²SCAN can give a metal moments that are too large, or that the real one lacks, and can choose the wrong order."], "caution": "The crystal's structure or ground state is in some doubt; see the notes after the results.", "structure": {"cell": {"a": 5.459, "c": 11.101}, "sites": [["Cu", "2a", 0, 0, 0], ["Mn", "4d", 0, 0.5, 0.25], ["Ge", "2b", 0, 0, 0.5], ["S", "8i", 0.2435, 0.2435, 0.1219]], "relaxed_in": "r²SCAN", "starting_structure": "a calculated one from the Open Quantum Materials Database"}, "values": {"mean_charges_e": {"Cu": 0.56, "Mn": 1.2, "Ge": 1.07, "S": -1.0}, "mean_basin_volumes_Å3": {"Cu": 14.2, "Mn": 13.9, "Ge": 16.6, "S": 26.7}}, "ground_state": {"method": "r²SCAN", "program": "our DFT code", "energy_above_hull_meV_per_atom": 105, "magnetic_order": "ferromagnetic", "kind_of_order_is_decided_in_this_method": false}, "notes_on_the_results": {"notes": ["The remaining notes are on the crystal's structure and ground state.", "The magnetic order is undecided, since the lowest states are too close to rank with confidence.", "The ground state's bands, in r²SCAN, touch or overlap only slightly, and that functional can close a real gap."]}, "run_times": {"this_property": ["Our DFT code, r²SCAN single point with Bader charges (8 atoms, 600 k-points, spin-polarised): 99 s on 4 vCPUs (AMD EPYC)."]}}